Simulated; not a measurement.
{"formula": "Na2MoO3(SeO3)", "space_group": "P2_13", "property": "electric field gradients and quadrupole couplings", "method": {"name": "r²SCAN", "program": "dft", "known_error": "In our tests on 74 crystals, 83 quadrupole couplings of various elements lay typically 10% from the measured ones, and within 25% four times in five, though small ones can be far off."}, "notes": ["The gradients are for atoms at rest. Vzz is the tensor's principal value of largest size. A coupling is the size of eQVzz/h, for the isotope's tabulated quadrupole moment Q (Stone, IAEA, INDC(NDS)-0833, 2021). A site's number counts its element's sites in the structure's order.", "The remaining notes are on the crystal's structure and ground state.", "In a wide-gap oxide of Ti, V, Nb, Ta, Mo or W, the gap in r²SCAN is typically 0 to 15% below the measured edge of absorption, by our tests."], "values": {"sites": {"Na1": {"Vzz_1e21_V_per_m2": -1.09, "asymmetry": 0.0, "Vzz_axis": "along ⟨111⟩", "isotope": "23Na", "quadrupole_coupling_size_MHz": 2.74, "highest_NQR_line_MHz": 1.37}, "Na2": {"Vzz_1e21_V_per_m2": -0.58, "asymmetry": 0.0, "Vzz_axis": "along ⟨111⟩", "isotope": "23Na", "quadrupole_coupling_size_MHz": 1.47, "highest_NQR_line_MHz": 0.734}, "Mo": {"Vzz_1e21_V_per_m2": 8.51, "asymmetry": 0.0, "isotope": "95Mo", "quadrupole_coupling_size_MHz": 4.53, "highest_NQR_line_MHz": 1.36}, "Se": {"Vzz_1e21_V_per_m2": -34.9, "asymmetry": 0.0}, "O1": {"Vzz_1e21_V_per_m2": 13.5, "asymmetry": 0.33, "isotope": "17O", "quadrupole_coupling_size_MHz": 8.36, "highest_NQR_line_MHz": 2.46}, "O2": {"Vzz_1e21_V_per_m2": 2.08, "asymmetry": 0.14, "isotope": "17O", "quadrupole_coupling_size_MHz": 1.29, "highest_NQR_line_MHz": 0.384}}}, "structure": {"cell": {"a": 8.339}, "sites": [["Na", "4a", 0.2523, 0.2523, 0.2523], ["Na", "4a", 0.467, 0.467, 0.467], ["Mo", "4a", 0.008, 0.008, 0.008], ["Se", "4a", 0.6732, 0.6732, 0.6732], ["O", "12b", 0.0046, 0.2558, 0.0999], ["O", "12b", 0.0136, 0.5778, 0.6893]], "relaxed_in": "r²SCAN", "starting_structure": "a measured one from the Crystallography Open Database"}, "ground_state": {"method": "r²SCAN", "program": "dft", "energy_above_hull_meV_per_atom": 0, "magnetic_order": "none"}, "run_times": {"this_property": ["r²SCAN single point with electric field gradients (40 atoms, 5×5×5 k-mesh): 16 s on 16 vCPUs (AMD EPYC)."]}}